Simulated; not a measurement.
{"formula": "CsLiFe2Cl6", "space_group": "P1", "property": "magnetic ground state among collinear orders", "method": {"name": "r²SCAN+U+rVV10 (U = 2.5 eV on Fe)", "program": "dft", "known_error": "On oxides and halides with a U in our tests, it told rightly whether a magnet has a net moment or is an antiferromagnet in 158 of 184, missed measured ordered moments by 0.3 μB on average, and gave an order to 10 of 11 that really have none. Its competing phases and elements may have used any of our builds. Put on one zero, their energies agreed within 0.13 meV per atom in nine of ten, but about one magnetic run in fifty ended in another state."}, "notes": ["The moments are spins alone, and a site's is that within a sphere whose radius is about 0.4 of its atom's shortest bond.", "A label such as Fe1 counts that element's sites, in the structure's order.", "In our tests on five chlorides and bromides, the gap in r²SCAN with a U was up to 1.5 eV too narrow."], "caution": "Some of these results are doubtful; see the notes after them.", "structure": {"cell": {"a": 6.406, "b": 6.976, "c": 7.527, "alpha": 58.57, "beta": 78.64, "gamma": 87.32}, "sites": [["Cs", "1a", 0, 0, 0], ["Li", "1a", 0.3971, 0.5361, 0.6459], ["Fe", "1a", 0.2532, 0.3978, 0.2737], ["Fe", "1a", 0.689, 0.1261, 0.4918], ["Cl", "1a", 0.0528, 0.0475, 0.4868], ["Cl", "1a", 0.1128, 0.5416, 0.4809], ["Cl", "1a", 0.1831, 0.5251, 0.9444], ["Cl", "1a", 0.543, 0.1678, 0.7737], ["Cl", "1a", 0.5801, 0.8827, 0.406], ["Cl", "1a", 0.6254, 0.4767, 0.2009]], "relaxed_in": "r²SCAN+U+rVV10 (U = 2.5 eV on Fe)", "starting_structure": "a calculated one from the Alexandria database"}, "values": {"magnetic_order": "antiferromagnetic", "kind_of_order_is_decided_in_this_method": true, "net_moment_μB_per_formula_unit": 0.0, "site_moments_μB": {"Fe1": [3.48, -3.48], "Fe2": [3.48, -3.48], "Cl2": [0.05, -0.05], "Cl3": [0.04, -0.04], "Cl4": [0.04, -0.04], "Cl5": [0.05, -0.05]}, "list_of_orders": [{"order": "the ground state's order (spins opposed in all of the Fe1–Fe2 pairs at 3.49 Å, all at 3.80 Å, all at 5.65 Å and none at 6.80 Å)", "energy_meV_per_magnetic_atom": -6.1}, {"order": "spins opposed in all of the Fe1–Fe2 pairs at 3.49 Å, all at 3.80 Å, none at 5.65 Å and all at 6.80 Å", "energy_meV_per_magnetic_atom": -6.1}, {"order": "spins opposed in all of the Fe1–Fe2 pairs at 3.49 Å, all at 3.80 Å, none at 5.65 Å and none at 6.80 Å", "energy_meV_per_magnetic_atom": -6.0}, {"order": "spins opposed in all of the Fe1–Fe2 pairs at 3.49 Å, all at 3.80 Å, all at 5.65 Å and all at 6.80 Å", "energy_meV_per_magnetic_atom": -5.8}, {"order": "parallel spins", "energy_meV_per_magnetic_atom": 0}]}, "ground_state": {"method": "r²SCAN+U+rVV10", "program": "dft", "energy_above_hull_meV_per_atom": 92}, "notes_on_the_results": {"notes": ["By their coarse meshes of k-points, the list's energies can be several meV off.", "The crystal's relaxation moved far from the starting structure.", "Spins are opposed in all of the Fe1–Fe2 pairs at 3.49 Å and in all at 3.80 Å. The spins form (0 1 −1) layers 1.8 Å apart, two up and two down.", "This is the lowest state found from 22 collinear starts. The list's distances and energies, per Fe, are from rougher runs with fewer k-points, on the structure relaxed from parallel spins. With the full k-points, and relaxed only where that promised a gain, this state lies 6.1 meV per Fe below parallel spins. Relaxing this order promised next to no gain, so its structure is the one to which the parallel start relaxed. The list leaves out further states, from −3.6 up.", "The electrons with a U may settle in several states, and this is the lowest that a search found in this cell."]}}